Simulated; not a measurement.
{"formula": "Y3Mg2RhIr2In", "space_group": "Amm2", "property": "surface energy and work function", "of": {"face": "(0 1 0)", "terminations": ["half a plane of Mg, with Ir at 0.57 Å beneath it as cut", "half a plane of Mg, with YRhIn at 1.56 Å beneath it as cut"]}, "method": {"name": "r²SCAN on a slab", "program": "dft", "known_error": "In our r²SCAN tests, work functions were 0.2 eV too low on average and up to 0.7 (37 faces of 16 crystals), and five elements' mean surface energies within 21% of measurement; compounds' are untested."}, "notes": ["The surface stress is rough: in our test on one face of a metal, it went from 0.8 to 1.9 N/m with the mesh and the thickness.", "The cut leaves half of one plane on each side, and a face that ends in a whole plane can have very different values.", "The slab's two sides differ, so its energy and stress are their means, and any pair of numbers is in the order of the terminations.", "The slab is bare and stoichiometric. A learned potential (PET-OMat) chose its cut and starting positions, from which r²SCAN relaxed it, with its middle held. A reconstruction may have been missed, and no other thickness was tried.", "The values leave out spin–orbit coupling."], "values": {"mean_surface_energy_J_per_m2": 1.28, "work_function_eV": [3.53, 3.45], "mean_tensile_surface_stress_averaged_over_directions_N_per_m": 1.3, "outer_atoms_move_out_from_slab_middle_A": [{"Mg": 0.0}, {"Mg": 0.06}]}, "structure": {"cell": {"a": 3.998, "b": 12.688, "c": 7.356}, "sites": [["Y", "2a", 0, 0, 0], ["Y", "4d", 0, 0.2049, 0.3776], ["Mg", "4e", 0.5, 0.1231, 0.7096], ["Rh", "2a", 0, 0, 0.5874], ["Ir", "4e", 0.5, 0.1683, 0.0824], ["In", "2b", 0.5, 0, 0.3387]], "relaxed_in": "r²SCAN", "starting_structure": "a calculated one from the Open Quantum Materials Database", "slab": {"atoms": 36, "thickness_A": 12.7, "surface_cell": {"a": 4.0, "b": 14.71, "gamma": 90.0}}}, "ground_state": {"method": "r²SCAN", "program": "dft", "energy_above_hull_meV_per_atom": 24, "magnetic_order": "none"}, "notes_on_the_results": {"notes": ["The cut breaks 10.2 Y–Mg (3.21 to 3.32 Å), 6.8 Y–In (3.29 Å), 6.8 Y–Ir (2.99 Å), 3.4 Ir–In (2.85 Å), 3.4 Mg–Ir (2.80 to 2.81 Å), 3.4 Mg–Rh (2.69 Å), 3.4 Y–Rh (3.02 Å), 1.7 Mg–In (3.14 Å) and 1.7 Mg–Mg (3.12 Å) bonds per nm², for the two new faces together.", "Another cut of this face gives 1.28 J/m², as the mean of its two sides.", "Another cut of this face gives 1.33 J/m²."]}, "run_times": {"this_property": ["The learned potential PET-OMat, first guess at the structure, which DFT may not use (9 atoms): 11 s on 4 vCPUs (AMD EPYC).", "The learned potential PET-OMat, screening and relaxations of candidate slabs, 4 runs (at most 112 atoms): from 42 s (1 face) to 3.2 min (12 faces) on 16 vCPUs, summing to 5.4 min.", "r²SCAN relaxation in a fixed cell, 7 runs (cell with vacuum): from 18 s (18 atoms, 50 k-points, 4 steps) to 4.6 min (54 atoms, 20 k-points, 6 steps) on 16 vCPUs, summing to 8.7 min.", "r²SCAN single point, 12 runs: from 22 s (9 atoms, 1,232 k-points) to 4.6 min (54 atoms, 42 k-points, cell with vacuum) on 16 vCPUs, summing to 13 min.", "Together these used 7.3 vCPU-hours.", "These runs were for 7 cuts of its faces together."]}}